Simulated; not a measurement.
{"series": "The ions of IrMeₙ, in the gas", "what_changes": "the number of Me ligands, n", "about": "These values are gathered from the members' own records, and the series may have further members that aren't given here. A pair of members is compared in the methods that have both. The methods disagree on it if two put it in opposite orders, each by more than any stated margin, and it's otherwise too close to tell if one is within that margin. Signs are counted likewise. A percentage is null where the mean size is within the margin. Agreement between methods doesn't show that they're right.", "quantities": [{"quantity": "the vertical ionisation energy, in eV", "methods_and_checks": ["Single points in PySCF, in a triple-zeta basis with diffuse functions (quadruple zeta for CCSD(T)), on ωB97X-D3(BJ) structures, with a shared spin–orbit shift and, unless the value is vertical, zero-point energy. A member may never have been made. The check that follows covers only the members that are marked as within it. On 24 measured vertical ionisation energies of transition metals' compounds (d⁰ and d¹⁰ halides and oxides, metallocenes and two carbonyls), ωB97M-V is off by a mean of 0.22 eV (2.3%), which passes the limit of 5% that was set beforehand, as do its trends."], "members": [{"member": "IrMe", "ωB97M-V": 8.32, "PBE0-D3(BJ)": 8.23, "r²SCAN-D4": 8.32, "B2GP-PLYP-D3(BJ)": 8.37, "CCSD(T)": 8.35}, {"member": "IrMe2", "ωB97M-V": 7.96, "PBE0-D3(BJ)": 7.88, "r²SCAN-D4": 7.85, "B2GP-PLYP-D3(BJ)": 7.99, "CCSD(T)": 8.02}, {"member": "IrMe3", "ωB97M-V": 7.53, "PBE0-D3(BJ)": 7.45, "r²SCAN-D4": 7.4, "B2GP-PLYP-D3(BJ)": 7.57, "CCSD(T)": 7.64}], "agreement": {"margin": 0.05, "all methods": {"on_each_member's_sign": {"agree": 3, "disagree": 0}, "on_each_pair's_order": {"agree": 3, "disagree": 0}}, "PBE0-D3(BJ) against ωB97M-V": {"on_each_member's_sign": {"agree": 3, "disagree": 0}, "on_each_pair's_order": {"agree": 3, "disagree": 0}, "mean_difference": -0.0833, "mean_absolute_difference_as_percent_of_the_mean_size": 1.0, "mean_absolute_difference_in_changes_between_members_as_percent_of_their_mean_size": 1.3}, "r²SCAN-D4 against ωB97M-V": {"on_each_member's_sign": {"agree": 3, "disagree": 0}, "on_each_pair's_order": {"agree": 3, "disagree": 0}, "mean_difference": -0.08, "mean_absolute_difference_as_percent_of_the_mean_size": 1.0, "mean_absolute_difference_in_changes_between_members_as_percent_of_their_mean_size": 16.5}, "B2GP-PLYP-D3(BJ) against ωB97M-V": {"on_each_member's_sign": {"agree": 3, "disagree": 0}, "on_each_pair's_order": {"agree": 3, "disagree": 0}, "mean_difference": 0.04, "mean_absolute_difference_as_percent_of_the_mean_size": 0.5, "mean_absolute_difference_in_changes_between_members_as_percent_of_their_mean_size": 2.5}, "CCSD(T) against ωB97M-V": {"on_each_member's_sign": {"agree": 3, "disagree": 0}, "on_each_pair's_order": {"agree": 3, "disagree": 0}, "mean_difference": 0.0667, "mean_absolute_difference_as_percent_of_the_mean_size": 0.8, "mean_absolute_difference_in_changes_between_members_as_percent_of_their_mean_size": 10.1}}}, {"quantity": "the adiabatic ionisation energy, in eV", "methods_and_checks": ["Single points in PySCF, in a triple-zeta basis with diffuse functions (quadruple zeta for CCSD(T)), on ωB97X-D3(BJ) structures, with a shared spin–orbit shift and, unless the value is vertical, zero-point energy. A member may never have been made. Each ion has the lowest form that any start reached. Other isomers weren't searched for, and may lie lower. The check that follows covers only the members that are marked as within it. On 23 measured adiabatic ionisation energies of transition metals' compounds (small oxides, carbonyls, Cp compounds and three monofluorides), ωB97M-V is off by a mean of 0.22 eV (2.9%), which passes the limit of 5% that was set beforehand, as do its trends."], "members": [{"member": "IrMe", "ωB97M-V": 8.3, "PBE0-D3(BJ)": 8.21, "r²SCAN-D4": 8.3, "B2GP-PLYP-D3(BJ)": 8.34, "CCSD(T)": 8.33}, {"member": "IrMe2", "ωB97M-V": 7.9, "PBE0-D3(BJ)": 7.82, "r²SCAN-D4": 7.8, "B2GP-PLYP-D3(BJ)": 7.92, "CCSD(T)": 7.94}, {"member": "IrMe3", "ωB97M-V": 7.51, "PBE0-D3(BJ)": 7.41, "r²SCAN-D4": 7.35, "B2GP-PLYP-D3(BJ)": 7.53, "CCSD(T)": 7.6}], "agreement": {"margin": 0.05, "all methods": {"on_each_member's_sign": {"agree": 3, "disagree": 0}, "on_each_pair's_order": {"agree": 3, "disagree": 0}}, "PBE0-D3(BJ) against ωB97M-V": {"on_each_member's_sign": {"agree": 3, "disagree": 0}, "on_each_pair's_order": {"agree": 3, "disagree": 0}, "mean_difference": -0.09, "mean_absolute_difference_as_percent_of_the_mean_size": 1.1, "mean_absolute_difference_in_changes_between_members_as_percent_of_their_mean_size": 2.5}, "r²SCAN-D4 against ωB97M-V": {"on_each_member's_sign": {"agree": 3, "disagree": 0}, "on_each_pair's_order": {"agree": 3, "disagree": 0}, "mean_difference": -0.0867, "mean_absolute_difference_as_percent_of_the_mean_size": 1.1, "mean_absolute_difference_in_changes_between_members_as_percent_of_their_mean_size": 20.3}, "B2GP-PLYP-D3(BJ) against ωB97M-V": {"on_each_member's_sign": {"agree": 3, "disagree": 0}, "on_each_pair's_order": {"agree": 3, "disagree": 0}, "mean_difference": 0.0267, "mean_absolute_difference_as_percent_of_the_mean_size": 0.3, "mean_absolute_difference_in_changes_between_members_as_percent_of_their_mean_size": 2.5}, "CCSD(T) against ωB97M-V": {"on_each_member's_sign": {"agree": 3, "disagree": 0}, "on_each_pair's_order": {"agree": 3, "disagree": 0}, "mean_difference": 0.0533, "mean_absolute_difference_as_percent_of_the_mean_size": 0.7, "mean_absolute_difference_in_changes_between_members_as_percent_of_their_mean_size": 7.6}}}, {"quantity": "the adiabatic electron affinity, in eV", "methods_and_checks": ["Single points in PySCF, in a triple-zeta basis with diffuse functions (quadruple zeta for CCSD(T)), on ωB97X-D3(BJ) structures, with a shared spin–orbit shift and, unless the value is vertical, zero-point energy. A member may never have been made. Each ion has the lowest form that any start reached. Other isomers weren't searched for, and may lie lower. The check that follows covers only the members that are marked as within it. On 36 measured adiabatic electron affinities of transition metals' compounds (mostly oxides and carbonyls, with only two halides), ωB97M-V is off by a mean of 0.20 eV (9.8%), which passes the limit of 12% that was set beforehand, as do its trends."], "members": [{"member": "IrMe", "note": "In the reference determinant of B2GP-PLYP-D3(BJ), IrMe⁻ is a mixture of spins (⟨S²⟩ is 0.98, against 0.75 for a pure doublet), which makes B2GP-PLYP-D3(BJ) less sure.", "ωB97M-V": 0.97, "PBE0-D3(BJ)": 1.08, "r²SCAN-D4": 1.1, "B2GP-PLYP-D3(BJ)": 1.03, "CCSD(T)": 1.21}, {"member": "IrMe2", "note": "The triplet of IrMe2⁻ lies too close to its singlet to be sure of its spin.", "ωB97M-V": 0.86, "PBE0-D3(BJ)": 0.92, "r²SCAN-D4": 1.0, "B2GP-PLYP-D3(BJ)": 1.13, "CCSD(T)": 1.18}, {"member": "IrMe3", "ωB97M-V": 0.59, "PBE0-D3(BJ)": 0.43, "r²SCAN-D4": 0.4, "B2GP-PLYP-D3(BJ)": 0.41, "CCSD(T)": 0.57}], "agreement": {"margin": 0.05, "all methods": {"on_each_member's_sign": {"agree": 3, "disagree": 0}, "on_each_pair's_order": {"agree": 2, "disagree": 1}}, "PBE0-D3(BJ) against ωB97M-V": {"on_each_member's_sign": {"agree": 3, "disagree": 0}, "on_each_pair's_order": {"agree": 3, "disagree": 0}, "mean_difference": 0.00333, "mean_absolute_difference_as_percent_of_the_mean_size": 13.6, "mean_absolute_difference_in_changes_between_members_as_percent_of_their_mean_size": 71.1}, "r²SCAN-D4 against ωB97M-V": {"on_each_member's_sign": {"agree": 3, "disagree": 0}, "on_each_pair's_order": {"agree": 3, "disagree": 0}, "mean_difference": 0.0267, "mean_absolute_difference_as_percent_of_the_mean_size": 19.0, "mean_absolute_difference_in_changes_between_members_as_percent_of_their_mean_size": 86.8}, "B2GP-PLYP-D3(BJ) against ωB97M-V": {"on_each_member's_sign": {"agree": 3, "disagree": 0}, "on_each_pair's_order": {"agree": 2, "disagree": 1}, "mean_difference": 0.05, "mean_absolute_difference_as_percent_of_the_mean_size": 21.1, "mean_absolute_difference_in_changes_between_members_as_percent_of_their_mean_size": 118.4}, "CCSD(T) against ωB97M-V": {"on_each_member's_sign": {"agree": 3, "disagree": 0}, "on_each_pair's_order": {"agree": 2, "disagree": 0, "too_close_to_tell": 1}, "mean_difference": 0.18, "mean_absolute_difference_as_percent_of_the_mean_size": 24.0, "mean_absolute_difference_in_changes_between_members_as_percent_of_their_mean_size": 89.5}}}, {"quantity": "the peak of the total cross section for ionisation by electrons, in Å²", "methods_and_checks": ["The binary-encounter-Bethe (BEB) model, on PySCF's Hartree–Fock orbitals with its threshold moved to DFT's ionisation energy, or on G₀W₀'s levels from ωB97X-D3(BJ). Both have core potentials beyond Ne. On 1 measured peak cross section of a transition metal's compound, BEB on Hartree–Fock's levels is off by 0.30 Å² (2.0%), but that is too few to judge."], "members": [{"member": "IrMe", "BEB on Hartree–Fock's levels": 9.48, "BEB on G₀W₀'s levels": 11.2}, {"member": "IrMe2", "BEB on Hartree–Fock's levels": 13.1, "BEB on G₀W₀'s levels": 15.0}, {"member": "IrMe3", "BEB on Hartree–Fock's levels": 16.1, "BEB on G₀W₀'s levels": 18.7}], "agreement": {"BEB on G₀W₀'s levels against BEB on Hartree–Fock's levels": {"on_each_member's_sign": {"agree": 3, "disagree": 0}, "on_each_pair's_order": {"agree": 3, "disagree": 0}, "mean_difference": 2.07, "mean_absolute_difference_as_percent_of_the_mean_size": 16.1, "mean_absolute_difference_in_changes_between_members_as_percent_of_their_mean_size": 13.3}}}, {"quantity": "the mean static electronic polarisability, in Å³", "methods_and_checks": ["ωB97M-V without its VV10 term, in PySCF, with all electrons in x2c-TZVPPall and diffuse functions. The polarisability is the electronic part alone, from the dipole in small static fields. The check that follows covers only the members that are marked as within it. On 16 measured polarisabilities (of hydrides, halides, three metallocenes and OsO4), ωB97M-V is off by a mean of 0.31 Å³ (3.6%), which passes the limit of 6% that was set beforehand, as do its trends."], "members": [{"member": "IrMe", "ωB97M-V": 8.91}, {"member": "IrMe2", "ωB97M-V": 11.2}, {"member": "IrMe3", "ωB97M-V": 12.7}]}]}